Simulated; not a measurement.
{"formula": "Pt", "space_group": "Fm-3m", "property": "barrier to an atom's migration", "of": {"atom": "Pt", "mechanism": "interstitial", "path": "the easiest"}, "method": {"name": "r²SCAN in a supercell, on paths from nudged elastic bands in the learned potential PET-MAD", "program": "The DFT code, with UPET 0.3.1 and ASE 3.30 for the paths"}, "notes": ["The barrier is the least energy, above the lowest form of one isolated interstitial, at which the hops that were found join into an endless path. The energy to make the interstitial, its binding to other defects, and zero-point motion are left out.", "The supercell has 64 atoms and repeats every 11.1 Å, with the crystal's lattice held. The interstitial is neutral, since the crystal is a metal.", "The potential's own values and the hops' lengths come from structures that the learned potential PET-MAD relaxed and DFT didn't. The potential was trained on r²SCAN.", "Within one search, any second potential only recalculates the energies, with no atom moved, and its figures aren't given here.", "Fixed settings of the search for hops, unless a run says otherwise: BFGS relaxes the defect's forms to 0.015 eV/Å or for 150 steps, whichever comes first. A band starts with 5 to 9 images between its ends, and has springs of 1 eV/Å² and the improved tangent. FIRE moves it to 0.3 eV/Å or for 25 steps, and then, with its top image climbing and looser limits for the others, to 0.04 eV/Å or for 80 steps. A band that passes a resting place is split there. A top image that hasn't settled is then moved on its own, by BFGS. A hop is given up if its ends relax to other places, if over 0.12 eV/Å is left on its top image, or if an atom jumps over 2.2 Å between images. In a larger cell BFGS relaxes each form and saddle to 0.01 eV/Å or for 110 steps, with a saddle kept from moving along its band. Any band still running 120 minutes into the search is stopped, and so is any relaxation at 180 minutes.", "Fixed settings of DFT's correction of a hop: it takes up to 10 quasi-Newton steps, which start from the potential's force constants and move no atom over 0.2 Å. They end once the next is predicted to change the energy by under 0.02 eV, or 0.06 after the last that is allowed, and that change is added. A saddle whose first forces reach 0.15 eV/Å (rms) is also tested by a step off it.", "The values leave out spin–orbit coupling."], "caution": "Some of these results are doubtful; see the notes after them.", "values": {"barrier_eV": 0.83, "path_crosses_the_crystal": "in all three directions", "hops_calculated_in_DFT": [{"between": "two like interstitial sites", "atoms_move_by_Å": [1.97, 1.97], "saddle_above_the_lowest_form_eV": 0.83}], "neighbours_of_the_atom_that_moves_farthest": {"at_the_limiting_saddle": "6 Pt at 2.33 to 2.70 Å", "nearest_other_atom_there": "Pt at 2.98 Å", "nearest_Pt_when_it_is_on_its_lattice_site": "12 at 2.79 Å"}, "by_the_learned_potential_alone": {"barrier_without_size_correction_eV": null, "energies_along_the_limiting_hop_without_size_correction_eV": [0.0, 0.17, 0.6, 0.8, 0.57, 0.15, 0.0], "limiting_hop_bows_by_Å": 0.0}}, "structure": {"cell": {"a": 3.94}, "sites": [["Pt", "4a", 0, 0, 0]], "relaxed_in": "r²SCAN", "starting_structure": "a measured one from the Crystallography Open Database"}, "ground_state": {"method": "r²SCAN", "program": "dft", "energy_above_hull_meV_per_atom": 0, "magnetic_order": "none"}, "notes_on_the_results": {"notes": ["As the potential relaxes it in this supercell, without DFT, the interstitial is at (0.00, 0.00, 0.50), with 6 Pt at 2.41 Å.", "The barrier isn't corrected for the strain between the defect and its periodic copies, which is often worth 0.1 eV. The potential's correction, from a cell of 256 atoms (15.8 Å), wasn't applied, since its energies, on structures that it relaxed and DFT didn't, shift there against each other by up to 0.52 eV, which is more than strain would explain, so the cell's size may matter more than usual.", "On the potential's interstitial and saddle, r²SCAN found forces of 0.13 eV/Å (rms). Relaxing them in r²SCAN moved atoms by up to 0.03 Å. That took 1 step for the interstitial and 1 step for the saddle.", "The potential's own barrier has no value, since the top of a hop that may decide the barrier changes from 0.80 to 0.28 eV between supercells of 64 and 256 atoms. Taken as they stand, its energies give 0.80 eV in this supercell.", "The search follows a limited number of forms and hops, and can miss a lower path. Of 4 candidate hops, 1 was followed to a saddle.", "The remaining notes are on the crystal's structure and ground state.", "Learned potentials relaxed some other structures of this formula and put them higher, and DFT didn't calculate them, so one may still be lower."]}, "run_times": {"this_property": ["The learned potential PET-MAD, relaxations and nudged elastic bands for an interstitial's hops (65 atoms, at least 1 path, minima and saddles relaxed again with 257 atoms): 2.1 min on 16 vCPUs (AMD EPYC).", "The learned potential PET-MAD, finite-difference Hessian to precondition DFT's steps, 2 runs (65 atoms): 91 s each on 4 vCPUs (AMD EPYC).", "r²SCAN single point, 4 runs (65 atoms, 4×4×4 k-mesh): 73 s to 3.0 min each on 16 vCPUs (Intel Xeon), summing to 7.5 min.", "Together these used 2.8 vCPU-hours."]}}